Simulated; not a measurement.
{"formula": "Rb3FeF6", "space_group": "Fm-3m", "property": "altermagnetism and spin splitting", "method": {"name": "r²SCAN+U (U = 2.5 eV on Fe)", "program": "dft", "known_error": "Its classing of a given order agreed with a second analysis for all 137 antiferromagnets in our tests, so it is as sure as the calculated order and structure."}, "notes": ["These values belong to the calculated collinear order, which may well not be the real one, and another order would have others.", "In the calculated order, spins are opposed in half of the Fe–Fe pairs at 6.43 Å and in all at 9.10 Å. The real crystal's pattern can be another.", "The remaining notes are on the crystal's structure and ground state.", "In our tests on five chlorides and bromides, the gap in r²SCAN with a U was up to 1.5 eV too narrow. We have tested no fluoride, whose gap may be several eV too narrow.", "r²SCAN+U can choose the wrong magnetic order, or give one to a crystal that really has none."], "caution": "The crystal's structure or ground state is in some doubt; see the notes after the results.", "values": {"is_altermagnet": false, "largest_spin_moment_within_a_sphere_μB": 4.09}, "structure": {"cell": {"a": 9.096}, "sites": [["Rb", "4a", 0, 0, 0], ["Rb", "8c", 0.25, 0.25, 0.25], ["Fe", "4b", 0.5, 0.5, 0.5], ["F", "24e", 0.2869, 0, 0]], "relaxed_in": "r²SCAN+U (U = 2.5 eV on Fe)", "starting_structure": "a calculated one from the Materials Cloud three-dimensional crystals database, as copied in the data set Massive Atomic Diversity"}, "ground_state": {"method": "r²SCAN+U", "program": "dft", "energy_above_hull_meV_per_atom": 18, "magnetic_order": "antiferromagnetic", "kind_of_order_is_decided_in_this_method": false}, "notes_on_the_results": {"notes": ["It isn't an altermagnet, since a translation takes one spin's atoms to the other's, which makes the two spins' bands the same at every k-point. None of the orders that were searched is one.", "The remaining notes are on the crystal's structure and ground state.", "The crystal lies 18 meV per atom above another structure of this formula, one built by analogy with a form of Na₃FeF₆, in space group P2_1/c.", "The magnetic order is undecided, since the lowest states are too close to rank with confidence.", "The gap depends on the order: in r²SCAN+U and on the same k-points, another state, with a net moment of 5.0 μB per formula unit, has a gap that is 0.16 eV narrower."]}}